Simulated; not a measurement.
{"formula": "Cs2As3", "space_group": "Fmmm", "property": "refractive index and optical absorption", "method": {"name": "r²SCAN+rVV10 by independent particles, moved to HSE06's gap, without excitons, local fields, phonons or spin–orbit coupling", "program": "dft", "known_error": "In our tests on 54 crystals with direct gaps over 1.2 eV, it missed the refractive index measured below the gap by 3% on average, while Abbe numbers were about a quarter too high, and absorption near the edge was often only half the measured."}, "notes": ["Local fields, which are strong in a molecule or a molecular ion, would lower the index most along its bonds, and can halve the birefringence.", "Coordinates of k are in the reciprocal axes of the conventional cell."], "caution": "The crystal's structure or ground state is in some doubt; see the notes after the results.", "structure": {"cell": {"a": 9.569, "b": 10.469, "c": 15.51}, "sites": [["Cs", "8f", 0.25, 0.25, 0.25], ["Cs", "8h", 0, 0.2275, 0], ["As", "8i", 0, 0, 0.3455], ["As", "16n", 0.2149, 0, 0.4233]], "relaxed_in": "r²SCAN+rVV10", "starting_structure": "a calculated one from the Materials Project"}, "values": {"refractive_index_at_long_wavelengths": 2.64, "electronic_permittivity": 7.11, "refractive_index_at_589_nm": 1.6, "refractive_index_at_589_nm_by_polarisation": {"along a": 1.57, "along b": 2.09, "along c": 1.13}, "birefringence_at_long_wavelengths": 0.792, "birefringence_at_589_nm": 0.96, "abbe_number": null, "onset_of_direct_absorption_at_1_per_μm_eV": 1.32, "onset_above_band_gap_eV": 0.42, "onset_of_direct_absorption_at_10_per_μm_eV": 1.54, "direct_absorption_at_589_nm_per_μm": 26, "efficiency_of_an_ideal_solar_cell_0.5_μm_thick_by_direct_absorption_percent": 20.5}, "ground_state": {"method": "r²SCAN+rVV10", "program": "dft", "energy_above_hull_meV_per_atom": 0, "magnetic_order": "none"}, "notes_on_the_results": {"notes": ["Every transition is moved up by 0.33 eV, which makes the least direct gap 1.00 eV, as in HSE06. The band gap in HSE06 is 0.91 eV, and without phonons nothing is absorbed between the two.", "The transition across r²SCAN+rVV10's least direct gap, at the zone-boundary point k = (0, 1, 0), is weak: its Kane energy 2|p|²/m is 0.07 eV, as a mean over polarisations (0.00 along a, 0.22 along b and 0.00 along c). The first transition at that point whose mean Kane energy is 1 eV or more lies 2.20 eV higher.", "Direct absorption that is under 1 per μm, but can still matter in a thick piece, begins at the least direct gap of 1.00 eV.", "Some polarisation reaches 1 per μm at 1.31 eV, and at 1.56 eV all of them do, a spread of 0.25 eV. By axis, it is first reached at 1.31 eV along a, 1.46 eV along b and 1.56 eV along c.", "Up to 8 eV, the mean ε₂, smoothed, has peaks of 10 at 1.8 eV, 6.6 at 3.7 eV and 9.0 at 5.6 eV.", "Light of 589 nm lies above the direct gap, so the index there is the real part of a complex one, which we haven't tested and which can change fast with the wavelength. The mean index doesn't rise from 656 nm to 486, where it is 2.74 and 1.93, so it has no Abbe number.", "The mean indices, the absorption, its onsets and the efficiency are from n and k averaged over the three principal polarisations, whose permittivities are the eigenvalues of the complex tensor. The electronic permittivity is the mean of those eigenvalues in the static limit, and so needn't be the mean index squared. At 589 nm the three polarisations have indices of 1.13, 1.57 and 2.09, and coefficients 4πk/λ of 55, 24 and 0.84 per μm. Where the polarisations differ much, a real film or powder can be far from their mean, depending on its grains' size and orientation. Strong transitions at lower photon energies push at least one polarisation's ε₁ near or below zero there. Local fields and those transitions' lifetimes would move and weaken that resonance, so the values at this wavelength are only rough.", "Sunlight (AM1.5G) offers 52.1 mA/cm² above the band gap of 0.91 eV, of which a film 500 nm thick on a mirror, with no reflection at its front, absorbs 36.5 by direct transitions. With only the radiative loss of a perfect absorber with that gap, a film's efficiency would be 20.5%.", "The onsets share the error of HSE06's gap. In our tests on 27 semiconductors to which it gave under 1 eV, HSE06 missed the measured gap by 0.2 eV on average.", "The remaining notes are on the crystal's structure and ground state.", "At its size, the gap in r²SCAN+rVV10 is typically 20 to 40% too narrow, by our tests, and can be under half the real one."]}, "run_times": {"this_property": ["HSE06 single point with band energies (10 atoms, 45 k-points, bands at 5 k-points): 36 s on 16 vCPUs (AMD EPYC).", "r²SCAN+rVV10 single point with independent-particle optics, 2 runs (10 atoms, 96 k-points): 32 s (1 k-point for the optics, 18 empty bands) and 19 min (66 empty bands) on 4 vCPUs (AMD EPYC).", "Together these used 87 vCPU-minutes."]}}